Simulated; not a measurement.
{"formula": "La2CoPt", "space_group": "Amm2", "property": "altermagnetism and spin splitting", "method": {"name": "r²SCAN", "program": "dft", "known_error": "Its classing of a given order agreed with a second analysis for all 137 antiferromagnets in our tests, so it is as sure as the calculated order and structure."}, "notes": ["The values leave out spin–orbit coupling.", "The remaining notes are on the crystal's structure and ground state.", "r²SCAN puts the magnetic metals Cr, Fe and Co too low in energy beside many of their compounds, so one that has been made can seem unstable, most of all where that element is among its competing phases.", "r²SCAN can give a metal moments that are too large, or that the real one lacks, and can choose the wrong order."], "values": {"is_altermagnet": false, "largest_spin_moment_within_a_sphere_μB": 1.38}, "structure": {"cell": {"a": 4.495, "b": 3.959, "c": 10.876}, "sites": [["La", "2a", 0, 0, 0], ["La", "2b", 0.5, 0, 0.2802], ["Co", "2a", 0, 0, 0.7265], ["Pt", "2b", 0.5, 0, 0.5662]], "relaxed_in": "r²SCAN", "starting_structure": "a calculated one from the Open Quantum Materials Database"}, "ground_state": {"method": "r²SCAN", "program": "dft", "energy_above_hull_meV_per_atom": 132, "magnetic_order": "antiferromagnetic"}, "notes_on_the_results": {"notes": ["In the calculated order, spins are parallel out to 3.96 Å, and opposed in all of the Co–Co pairs at 4.49 Å and in all at 5.79 Å. The real crystal's pattern can be another.", "It isn't an altermagnet, since a translation takes one spin's atoms to the other's, which makes the two spins' bands the same at every k-point. None of the orders that were searched is one."]}}